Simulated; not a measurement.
{"formula": "CdI2", "space_group": "P-3m1", "property": "Seebeck coefficient against doping and temperature", "of": {"carriers": "holes"}, "method": {"name": "Boltzmann equation at a constant relaxation time, on r²SCAN's bands with spin–orbit coupling and without rVV10", "program": "The DFT code and BoltzTraP2 26.3.1", "known_error": "In our only tests with gaps over 1 eV in r²SCAN, on three oxides and TiCoSb, whose gaps reach 2.2 eV, it fell short of all 14 measured coefficients, typically by a third. Our checks add no k-points between the lines that a note describes, so a value can occasionally be off by several times what they show, above all where many bands cross near an edge, as in a supercell."}, "notes": ["Each mass is that of one parabolic band with as many holes and the same conductivity or Seebeck coefficient.", "The values without an axis are for grains of all orientations side by side.", "While one sign of carrier conducts, the coefficient depends on how the relaxation time changes with energy, and not on its length. The second set of values has scattering in proportion to the density of states, which in doped crystals missed measurements by more, nearly always falling short, and sometimes had the wrong sign.", "Doping only moves the Fermi level in the static crystal's bands, which is crude at 10²¹ per cm³. Phonon drag and polarons are left out, and whether the crystal can be so doped or so heated isn't calculated.", "The remaining notes are on the crystal's structure and ground state.", "The gap of a halide in r²SCAN+rVV10 is typically 25 to 35% too narrow, by our tests.", "With spin–orbit coupling a gap in r²SCAN+rVV10 is usually too narrow, so it needn't be nearer the real one than the gap without."], "caution": "Some of these results are doubtful; see the notes after them.", "structure": {"cell": {"a": 4.247, "c": 20.691}, "sites": [["Cd", "1a", 0, 0, 0], ["Cd", "2d", "1/3", "2/3", 0.3331], ["I", "2c", 0, 0, 0.25], ["I", "2d", "1/3", "2/3", 0.5838], ["I", "2d", "1/3", "2/3", 0.9169]], "relaxed_in": "r²SCAN+rVV10", "starting_structure": "a calculated one from the Materials Project"}, "values": {"net_doping_per_cm3": [1e+18, 1e+19, 1e+20, 1e+21], "seebeck_coefficient_microvolt_per_K": {"300 K": [529, 338, 191, 96], "600 K": [706, 509, 319, 157], "900 K": [775, 577, 381, 197]}, "seebeck_coefficient_with_scattering_by_density_of_states_microvolt_per_K": {"300 K": [421, 226, 57, null], "600 K": [563, 366, 178, 61], "900 K": [652, 454, 261, 107]}, "seebeck_coefficient_by_axis_microvolt_per_K": {"a": {"300 K": [514, 322, 172, 97], "600 K": [695, 498, 310, 158], "900 K": [774, 576, 380, 200]}, "c": {"300 K": [null, null, null, null], "600 K": [null, null, null, null], "900 K": [null, null, null, null]}}, "conductivity_over_relaxation_time_1e18_per_ohm_m_s": {"300 K": [0.026, 0.25, 2.0, null], "600 K": [0.015, 0.15, 1.5, 12], "900 K": [0.012, 0.12, 1.2, 10]}, "conductivity_over_relaxation_time_by_axis_1e18_per_ohm_m_s": {"a": {"300 K": [0.034, 0.33, 2.5, 14], "600 K": [0.018, 0.18, 1.7, 13], "900 K": [0.013, 0.13, 1.3, 12]}, "c": {"300 K": [null, null, null, null], "600 K": [null, null, null, null], "900 K": [null, null, null, null]}}, "fermi_level_below_the_valence_band_top_eV": {"300 K": [-0.09, -0.03, 0.04, 0.14], "600 K": [-0.27, -0.15, -0.03, 0.12], "900 K": [-0.49, -0.31, -0.13, 0.07]}, "conductivity_mass_in_electron_masses": {"300 K": [1.1, 1.1, 1.4, null], "600 K": [1.8, 1.9, 1.9, 2.4], "900 K": [2.4, 2.4, 2.4, 2.7]}, "seebeck_mass_in_electron_masses": {"300 K": [1.3, 1.4, 1.9, 3.4], "600 K": [2.6, 2.6, 2.8, 3.3], "900 K": [3.0, 3.0, 3.0, 3.1]}, "highest_power_factor_over_relaxation_time_1e10_W_per_m_K2_s": {"300 K": null, "600 K": 29, "900 K": 40}, "doping_at_that_power_factor_per_cm3": {"300 K": null, "600 K": 1e+21, "900 K": 1e+21}, "seebeck_coefficient_at_that_power_factor_microvolt_per_K": {"300 K": null, "600 K": 157, "900 K": 197}, "gap_of_these_bands_eV": 2.34}, "ground_state": {"method": "r²SCAN+rVV10", "program": "dft", "energy_above_hull_meV_per_atom": 0, "magnetic_order": "none"}, "notes_on_the_results": {"notes": ["The bands have a gap of 2.34 eV, against a gap of 2.64 eV without spin–orbit coupling.", "The sums count the calculated bands' states within 1.2 eV of the band edges, with BoltzTraP2's limit on the Fermi function's argument (fd._FD_XMAX) set to 60. For the second set, our script finds the mean squared velocity at each energy in bins of 0.005 meV, on up to eight randomly shifted k-meshes.", "BoltzTraP2 interpolated the bands from 342 k-points that symmetry leaves distinct, and misses further points near the edges by about 2 meV. The crystal's lattice planes lie up to 20.7 Å apart, so each k-point near a band edge was put on a line of 16 across the zone, at right angles to those planes. As a check, the sums were repeated with lines of half as many, and with a Fourier series that is smoother from one line to the next, each time with other random shifts. That changes the given tables of Seebeck coefficients and conductivities by 5% or less, with a coefficient's size taken as at least 86 μV/K and at most 500. Any that it changes by over 5%, or doesn't give, is null, as is an axis's coefficient wherever its conductivity is. So is any mass or power factor that rests on one, or itself changes by over 10%, or whose best doping isn't settled.", "The highest power factor is sought among the dopings of 10¹⁷ to 10²¹ per cm³ that give the coefficient the carriers' own sign, and leave the Fermi level within 0.5 eV of the gap. At 600 and 900 K it is still rising at one of those limits."]}, "run_times": {"this_property": ["r²SCAN single point, 2 runs (9 atoms): 7 s (36 k-points) and 17 s (162 k-points) on 4 vCPUs (AMD EPYC).", "r²SCAN single point with band energies, 3 runs (9 atoms, 36 k-points): from 12 s (bands at 22 k-points) to 16 s (bands at 34 k-points) on 4 vCPUs (AMD EPYC), summing to 41 s.", "r²SCAN+SOC single point with band energies, 3 runs (9 atoms, 36 k-points): from 14 s (bands at 16 k-points) to 32 s (bands at 76 k-points) on 16 vCPUs (Intel Xeon), summing to 74 s.", "r²SCAN+SOC single point with band energies, 2 runs (9 atoms, 36 k-points, bands at 134 k-points): 9.3 to 11 min each on 4 vCPUs (Intel Xeon).", "BoltzTraP2, band interpolation and Boltzmann transport, 3 runs (9 atoms, 15 bands): from 13 s (174 irreducible k-points) to 36 s (342 irreducible k-points) on 4 vCPUs (AMD EPYC), summing to 85 s.", "Together these used 1.8 vCPU-hours."]}}